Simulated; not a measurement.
{"material": "amorphous Ge₁₉Se₈₁", "family": "infrared chalcogenide glasses", "design": {"base": "Se", "second": "Ge", "second_percent": 19, "third": null, "third_percent": 0, "fourth": null, "fourth_percent": 0}, "nominal_atomic_percent": {"Ge": 19.0, "Se": 81.0}, "method": "One cell of this glass, which learned potentials quenched from the melt and DFT then relaxed. One cell's values scatter about the glass's. The melts were cooled under a load, which was chosen to bring six trial glasses near their measured densities. So fast a quench leaves more disorder than a real glass has, and the composition may really crystallise or unmix. VASP then calculated the cells in r²SCAN+rVV10 at one k-point, without spin. A learned potential proposes how the ions follow a strain or a field, and directions in which it slides are pinned. That can leave one cell's modulus a fifth too high. The moduli are Voigt's averages, an upper bound. Neighbours are counted within 0.4 Å of the sum of their covalent radii but not across four-membered rings, and their means are over the atoms. The mean bond length averages each kind of bond's median. The formation energy is from the elements' crystals and molecules, with no correction. The electrons' responses are plain r²SCAN's. The spectrum is of independent electrons on a finer mesh, with the empty bands raised by HSE06's shift. Tauc's line is fitted where α is 100,000 to 400,000 per cm. The index is at 1550 nm, from that spectrum alone. The index leaves out the defects' absorption, below the Tauc gap or under 0.25 eV in r²SCAN. A nearly gapless cell's index can be a fifth from the others'.", "check_against_measurements": {"summary": "Against measurements on chalcogenide films and glasses, this method's mean error, and its root-mean-square error in a change, were: density 3% low and 4% (32 cases, and 1 with no value); Young's modulus 14% low and 20% (32 cases); index 7% high and 11% (18 cases); dielectric constant κ 4% high and 24% (8 cases, and 2 with no value); Tauc gap 22% low and 29% (27 cases). Over amorphous materials of all sorts, they were 1% high and 2% for 50 bond lengths, and 1% high and 13% for 53 coordination numbers. Between like materials the Tauc gap did no better than predicting no change. There were too few cases to judge dielectric constant κ. No formation energy or thermal conductivity was compared.", "properties": {"density": {"bar": "met", "least_change_taken_as_resolved": "10%"}, "Young's modulus": {"bar": "missed, with an error in a change of 20%, against a bar of 13% and 44% for predicting no change", "least_change_taken_as_resolved": "22%"}, "refractive index": {"bar": "missed, with an error in a change of 11%, against a bar of 3.5% and 22% for predicting no change", "least_change_taken_as_resolved": "13%"}, "mean bond length": {"bar": "missed, with an error in a change of 2.7% among films, against a bar of 2% and 22% for predicting no change", "least_change_taken_as_resolved": "4%"}, "mean coordination number": {"bar": "missed, with an error in a change of 13% (15% among films), against a bar of 10% and 69% for predicting no change", "least_change_taken_as_resolved": "17%"}}, "failed": {"Tauc gap, between like materials": "an error in a change of 29%, against a bar of 9% and 24% for predicting no change"}}, "atoms_in_the_cell": {"Ge": 19, "Se": 81}, "density_g_per_cm3": 4.2, "youngs_modulus_gpa": 12.394, "mean_coordination": 2.38, "mean_bond_length_angstrom": 2.371, "formation_energy_ev_per_atom": -0.089, "static_dielectric_constant": 7.502, "refractive_index": 2.46, "tauc_gap_ev": 1.838, "bulk_modulus_gpa": 10.92, "shear_modulus_gpa": 4.728, "electronic_dielectric_constant": 6.017, "hse06_gap_between_levels_at_gamma_ev": 2.054, "failures": [], "structure_from_the_learned_potential": {"cubic_cell_side_angstrom": 14.506, "positions_angstrom": {"Ge": [[9.991, 10.228, 5.963], [7.339, 3.601, 9.463], [10.091, 3.48, 1.697], [12.723, 12.322, 0.84], [8.685, 8.99, 2.816], [0.984, 10.41, 2.266], [7.688, 6.519, 11.198], [1.863, 4.514, 1.042], [7.169, 1.445, 1.649], [6.363, 14.185, 13.852], [14.373, 6.503, 8.267], [14.451, 9.179, 10.241], [13.201, 11.214, 12.151], [12.943, 11.827, 4.462], [6.07, 9.629, 11.499], [8.087, 10.879, 8.902], [8.146, 8.357, 14.285], [3.954, 12.637, 12.002], [2.505, 0.49, 5.688]], "Se": [[1.178, 5.49, 3.093], [1.144, 2.239, 0.838], [0.82, 13.042, 9.841], [8.277, 6.938, 1.7], [6.51, 4.938, 12.56], [12.521, 4.753, 13.691], [0.341, 0.587, 8.782], [8.162, 2.02, 7.896], [4.258, 4.557, 1.221], [2.226, 3.844, 6.239], [3.218, 8.81, 4.419], [12.336, 10.259, 10.176], [8.782, 13.067, 8.291], [10.352, 13.205, 10.119], [5.748, 14.136, 11.565], [13.515, 7.369, 1.627], [2.469, 2.545, 11.88], [11.426, 1.912, 4.592], [0.529, 2.347, 13.077], [12.551, 0.97, 8.521], [14.187, 6.878, 10.601], [13.852, 4.24, 7.936], [4.435, 6.88, 1.393], [6.132, 7.849, 9.967], [8.719, 5.518, 9.323], [6.929, 9.827, 4.179], [12.89, 3.603, 3.896], [1.257, 5.701, 13.536], [5.356, 5.475, 7.114], [3.976, 0.836, 7.541], [8.252, 3.526, 6.08], [9.414, 7.64, 12.406], [9.517, 9.163, 8.045], [8.995, 10.32, 0.856], [11.359, 12.338, 2.773], [7.741, 3.703, 2.019], [11.264, 6.201, 6.532], [2.918, 4.966, 12.136], [12.1, 14.258, 14.144], [9.919, 0.718, 11.099], [14.283, 13.75, 4.623], [0.722, 2.087, 5.743], [7.979, 10.982, 11.287], [6.075, 12.0, 0.212], [11.218, 5.074, 3.098], [10.579, 8.678, 4.229], [8.542, 0.359, 0.007], [14.214, 9.865, 4.197], [3.383, 0.763, 3.495], [0.56, 12.46, 1.135], [4.006, 10.583, 10.83], [7.45, 2.929, 11.74], [0.896, 10.303, 12.086], [11.803, 11.667, 6.508], [11.775, 2.165, 10.353], [12.271, 7.06, 14.156], [6.016, 3.907, 5.494], [7.034, 0.425, 3.813], [8.337, 11.604, 4.936], [5.863, 8.588, 13.647], [12.819, 7.92, 7.097], [5.041, 4.175, 9.041], [10.357, 3.879, 13.87], [5.104, 1.342, 0.486], [5.69, 12.343, 6.731], [3.254, 10.679, 2.968], [6.068, 10.316, 7.766], [4.993, 7.527, 3.6], [2.02, 7.401, 7.748], [13.074, 13.611, 12.078], [1.555, 12.854, 5.98], [1.873, 13.763, 11.847], [3.027, 4.324, 4.117], [1.128, 9.541, 8.151], [3.918, 13.101, 8.176], [0.939, 8.504, 0.863], [12.015, 10.482, 14.039], [10.726, 1.267, 2.443], [11.566, 4.763, 8.353], [5.083, 13.674, 3.521], [3.766, 12.219, 14.34]]}}, "structure_relaxed_by_dft": {"cubic_cell_side_angstrom": 14.542, "positions_angstrom": {"Ge": [[9.882, 10.229, 5.841], [7.507, 3.503, 9.241], [10.124, 3.534, 1.807], [12.757, 12.478, 0.815], [8.721, 8.892, 2.751], [0.926, 10.497, 2.31], [7.546, 6.276, 11.19], [1.788, 4.569, 1.089], [7.223, 1.447, 1.779], [6.6, 14.124, 14.048], [14.445, 6.664, 8.335], [0.026, 9.488, 10.206], [13.376, 11.61, 12.108], [12.845, 11.922, 4.378], [6.095, 9.517, 11.528], [7.711, 10.768, 8.703], [8.167, 8.221, 14.291], [4.256, 12.594, 12.197], [2.345, 0.448, 5.753]], "Se": [[1.247, 5.562, 3.196], [0.959, 2.347, 0.797], [1.224, 13.55, 10.168], [8.188, 6.838, 1.705], [6.475, 4.448, 12.349], [12.587, 4.811, 13.76], [0.554, 1.21, 9.538], [8.341, 2.071, 7.538], [4.178, 4.428, 1.217], [2.276, 3.85, 6.33], [3.187, 8.76, 4.355], [12.56, 10.76, 10.044], [7.908, 13.06, 8.053], [10.04, 13.126, 9.126], [6.164, 13.931, 11.728], [13.55, 7.435, 1.636], [2.876, 2.801, 12.175], [11.522, 2.235, 4.825], [0.753, 2.513, 12.981], [12.882, 0.905, 8.815], [14.226, 7.212, 10.646], [13.988, 4.351, 8.194], [4.435, 6.758, 1.238], [5.805, 7.583, 10.196], [8.689, 5.569, 9.229], [6.894, 9.844, 3.936], [12.916, 3.884, 3.96], [1.244, 5.821, 13.613], [5.514, 5.524, 7.121], [3.974, 0.584, 7.502], [8.429, 3.704, 5.823], [9.312, 7.327, 12.418], [9.433, 9.306, 7.979], [9.267, 10.09, 0.767], [11.272, 12.348, 2.659], [7.738, 3.741, 1.968], [11.266, 6.087, 6.827], [3.071, 5.282, 12.329], [12.247, 14.498, 14.247], [10.033, 14.429, 11.065], [14.064, 13.901, 4.68], [0.686, 2.171, 5.845], [8.088, 10.669, 11.068], [6.317, 11.969, 0.441], [11.163, 5.253, 3.105], [10.511, 8.552, 4.276], [8.728, 0.341, 0.249], [14.124, 9.952, 4.184], [3.228, 0.589, 3.538], [0.556, 12.57, 1.207], [4.103, 10.625, 10.888], [7.794, 2.696, 11.479], [0.985, 10.577, 12.08], [11.684, 11.65, 6.411], [11.235, 1.778, 10.255], [12.31, 7.123, 14.185], [6.19, 4.202, 5.301], [6.94, 0.566, 3.998], [8.273, 11.594, 4.749], [5.9, 8.676, 13.747], [12.764, 7.917, 7.13], [5.174, 3.967, 8.848], [10.477, 3.809, 14.006], [5.217, 1.229, 0.515], [5.22, 11.865, 6.543], [3.171, 10.76, 3.122], [5.717, 9.905, 7.694], [4.948, 7.514, 3.399], [2.033, 7.571, 7.744], [13.533, 13.984, 12.328], [1.172, 12.981, 6.22], [2.292, 13.915, 12.261], [3.064, 4.328, 4.195], [1.123, 9.728, 8.063], [3.637, 12.892, 8.077], [0.961, 8.573, 0.92], [12.112, 10.734, 13.884], [10.778, 1.405, 2.736], [11.715, 4.868, 8.765], [5.089, 13.714, 3.649], [4.014, 12.09, 14.518]]}}, "run_times": ["melt and quench on a learned NEP in LAMMPS, and an anneal on PET-MAD-S 1.6, 6 runs (100 atoms): 662 to 1,177 s each on 4 vCPUs (AMD EPYC, Intel Xeon).", "r²SCAN+rVV10 relaxation in VASP, 6 runs (100 atoms): 343 to 1,573 s each on 16 vCPUs (AMD EPYC, Intel Xeon).", "r²SCAN response to a field in VASP, 4 runs (100 atoms): 1,077 to 2,618 s each on 16 vCPUs (AMD EPYC, Intel Xeon).", "r²SCAN+rVV10 force constants in VASP, 4 runs (100 atoms): 422 to 824 s each on 16 vCPUs (AMD EPYC, Intel Xeon).", "r²SCAN+rVV10 elastic constants in VASP, 6 runs (100 atoms): 700 to 1,347 s each on 16 vCPUs (AMD EPYC, Intel Xeon).", "HSE06 levels in VASP, 4 runs (100 atoms): 149 to 388 s each on 16 vCPUs (AMD EPYC, Intel Xeon).", "r²SCAN optical spectrum in VASP, 4 runs (100 atoms): 370 to 726 s each on 16 vCPUs (AMD EPYC, Intel Xeon)."]}